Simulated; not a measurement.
{"formula": "SmZn3P3", "space_group": "P6_3/mmc", "property": "electric field gradients and quadrupole couplings", "method": {"name": "r²SCAN", "program": "our DFT code", "known_error": "In our tests on 74 crystals, 83 quadrupole couplings of various elements lay typically 10% from the measured ones, and within 25% four times in five, though small ones can be far off."}, "notes": ["The gradients are for atoms at rest. Vzz is the tensor's principal value of largest size. A coupling is the size of eQVzz/h, for the isotope's tabulated quadrupole moment Q (Stone, IAEA, INDC(NDS)-0833, 2021). A site's number counts its element's sites in the structure's order.", "Any hyperfine field from the 4f moments of Sm is left out.", "The remaining notes are on the crystal's structure and ground state.", "Sm is calculated as trivalent, with its 4f electrons held in the core, so their moment and levels are left out. Its PAW file is pslibrary's, regenerated with an added f projector that was set by agreement with VASP.", "Sm's empty 4f level may really lie below the conduction band, and narrow the gap."], "caution": "The crystal's structure or ground state is in some doubt; see the notes after the results.", "structure": {"cell": {"a": 4.001, "c": 19.919}, "sites": [["Sm", "2a", 0, 0, 0], ["Zn", "2c", "1/3", "2/3", 0.25], ["Zn", "4f", "1/3", "2/3", 0.6296], ["P", "2d", "1/3", "2/3", 0.75], ["P", "4f", "1/3", "2/3", 0.087]], "relaxed_in": "r²SCAN", "starting_structure": "a calculated one from the Materials Project"}, "values": {"sites": {"Sm": {"Vzz_1e21_V_per_m2": null}, "Zn1": {"Vzz_1e21_V_per_m2": 14.7, "asymmetry": 0.0, "Vzz_axis": "along c", "isotope": "67Zn", "quadrupole_coupling_size_MHz": 43.4, "highest_NQR_line_MHz": 13.0}, "Zn2": {"Vzz_1e21_V_per_m2": -0.87, "asymmetry": 0.0, "Vzz_axis": "along c (towards a neighbouring P)", "isotope": "67Zn", "quadrupole_coupling_size_MHz": 2.55, "highest_NQR_line_MHz": 0.766}, "P1": {"Vzz_1e21_V_per_m2": 3.26, "asymmetry": 0.0}, "P2": {"Vzz_1e21_V_per_m2": -2.28, "asymmetry": 0.0}}}, "ground_state": {"method": "r²SCAN", "program": "our DFT code", "energy_above_hull_meV_per_atom": 0, "magnetic_order_without_4f_moments": "none"}, "notes_on_the_results": {"notes": ["In 10²¹ V/m², Vzz comes out as +3.26 (asymmetry 0.00) at Sm. That isn't given as a value, since the 4f electrons are frozen as a round shell, which leaves out their own gradient.", "The remaining notes are on the crystal's structure and ground state.", "In r²SCAN, a gap as narrow as this crystal's is often half the real one, or less."]}, "run_times": {"this_property": ["Our DFT code, r²SCAN single point with electric field gradients (14 atoms, 162 k-points): 15 s on 4 vCPUs (AMD EPYC)."]}}